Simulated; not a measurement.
{"film": "hydrogenated amorphous silicon carbonitride (SiCN:H) with 21% H", "guest": "Ag", "charge": "0", "method": "Plane-wave PAW DFT in our DFT code, at Γ, in fixed periodic cells with one added atom of the guest. Many starts were proposed by a learned potential, and r²SCAN found every structure here, with a cutoff of 330 eV, coarse grids and a held total spin. Energies are single points at those structures, with a free spin and the program's search for lower electronic states, in r²SCAN, r²SCAN+rVV10 and PBEsol at 570 eV, and in HSE06 and DD-PBE0 at 510 eV. (The cutoffs are smooth, and the program's warnings quote their upper ends, 10% higher.) Another method may prefer another site, spin or path than r²SCAN's. DD-PBE0 is PBE0 with 1/ε∞ of exact exchange, here 0.23. A full shell with a wide gap was tested for a magnetic state only in r²SCAN. There is no spin–orbit coupling, and no thermal or zero-point term. A cell's highest filled and lowest empty Kohn–Sham levels are given where they lie at the guest, shifted for its images, which can put them outside the gap.", "cells": "The film is modelled by 5 periodic cells, with no surface, which were chosen from 12 for a low energy and a wide gap. Each was built from chosen groups, with no dangling bond, by Wooten, Winer and Weaire's bond switching on our own rough springs, at a chosen 2.35 g/cm³, so its chemistry is assumed, and a deposited film has more defects. The learned potential PET-MAD-S 1.6 then relaxed each, with or without a brief anneal, and kept whichever of 60 or more local disturbances lowered it, and r²SCAN+rVV10 relaxed it to zero stress. This record uses 2 of them. Once relaxed, the first has one twofold N.", "check_against_measurements": "This film and charge haven't been checked. In the method's main check, which it missed, singly charged ions' barriers in SiO₂ and As₂Se₃ were about a quarter too low. Six looser comparisons were from 56% too low to 31% too high, and four disputed or doubtful measurements were missed by factors of 2 to 9.", "known_errors": "Cells' barriers scatter by a median 21% of their mean. A missed chain leaves a barrier too high, and a missed site too low. Searched twice as hard from another seed, 11 barriers under 2.8 eV moved by a mean of 7% (37% at worst). Higher ones are usually too high: 11 moved by a mean of 12% (39% at worst), mostly downwards. The RPA, at r²SCAN's structures, differed from 113 full shells' barriers by a mean of 4%, and VASP's r²SCAN from 14 barriers by 1%. In cells four times as large, 9 barriers at charge +1 moved by a mean of 1.4%, and 3 other saddles weren't found again. Real films have rarer and deeper traps, and other defects, than a few small cells do.", "film_alone": {"atoms_in_a_cell": {"Si": 46, "N": 32, "C": 26, "H": 28}, "density_g_per_cm3": 2.51, "r²SCAN_permittivity_at_Γ_as_a_median_of_three_cells": {"static": 7.48, "optical": 4.29}, "gap_at_Γ_eV": {"r²SCAN": 3.16, "r²SCAN+rVV10": 3.14, "PBEsol": 2.68, "HSE06": 3.91, "DD-PBE0": 4.5}, "flaws_summed_over_these_cells": {"N with 2 bonds": 1, "C with 5 bonds": 1, "Si with 5 bonds": 1, "N with 4 bonds": 1}}, "definitions": "A cell's barrier is the highest top on the lowest chain of hops found that takes the guest from its lowest site to a site at least 10 Å away, and counts from the lowest site. The search, in r²SCAN, pulled the guest from the low sites in many directions, ran elastic bands between some of them, converged the saddles that mattered, and relaxed to both sides of each. The other methods were run only at the first site and r²SCAN's one or two highest tops, so they can miss their own highest. It's that atom's own barrier, with no field and no other defect. The charge is the whole cell's, and the barrier has no correction for its images. The film's strain energy is that of its atoms as they stand, with the guest taken away, over the untouched film. Its lasting change compares the last site with the first, each emptied and relaxed. Two of the film's atoms count as bonded up to 0.33 Å over their covalent radii's sum, unless both are Si, Ge, B or P and they share two or more N, O or C neighbours. A bond is listed as broken or made only if their distance also changes by over 0.5 Å, and a metal's contacts with metals, Si or Ge aren't listed.", "this_charge's_mean_energy_over_the_stablest_at_mid-gap_eV": {"r²SCAN": 0.73, "HSE06": 0.63}, "mean_barrier_eV": {"r²SCAN": 2.16, "r²SCAN+rVV10": 2.17, "PBEsol": 2.1, "HSE06": 2.09, "DD-PBE0": 2.1}, "methods_spread_percent_of_r²SCAN's": 4, "methods_agree_on_the_cells'_order": true, "rates": {"about": "log₁₀ of the rate a second of such a move, from each method's mean barrier, with an assumed prefactor of 10¹³ a second, no field, and the film and the charge unchanged. An error of 0.2 eV is 1.5 powers of ten at 400 °C.", "100 °C": {"r²SCAN": -16.2, "r²SCAN+rVV10": -16.3, "PBEsol": -15.4, "HSE06": -15.2, "DD-PBE0": -15.4, "r²SCAN's_slowest_and_fastest_cells": [-19.3, -13.1]}, "400 °C": {"r²SCAN": -3.2, "r²SCAN+rVV10": -3.2, "PBEsol": -2.7, "HSE06": -2.6, "DD-PBE0": -2.7, "r²SCAN's_slowest_and_fastest_cells": [-4.9, -1.5]}}, "by_cell": {"cell 1": {"search": "180 pulls and 5 bands met 71 sites and 12 converged saddles, in 7,200 force calls, of which the last 4,007 gained little or nothing.", "barrier_eV": {"r²SCAN": 1.93, "r²SCAN+rVV10": 1.96, "PBEsol": 1.77, "HSE06": 1.85, "DD-PBE0": 1.86}, "r²SCAN": {"lowest_site": {"film's_bonds_changed": {"broken": {"Si–N": 3, "Si–H": 1, "Si–C": 2}, "made": {"Si–C": 1, "Si–N": 2, "N–H": 1}}, "neighbours_Å": "N 2.06, N 2.23", "cell's_moment_μB": 1.0, "guest's_Hirshfeld_moment_μB": 0.01, "film's_strain_energy_eV": -0.11, "atoms_within_3.6_Å_of_the_guest_xyz": "N -0.63 -1.86 0.63; N 0.42 2.16 -0.33; H -0.53 2.32 -0.66; H -0.15 -0.19 2.51; C 0.33 0.62 -2.74; H 2.93 -0.13 -0.32; H -0.21 -2.32 -1.82; Si 1.44 1.92 -1.88; H -2.91 -0.67 1.05; Si -2.29 -2.00 0.98; Si 0.46 2.92 1.30; N -0.88 -0.48 3.14; Si -1.58 1.15 -2.66; Si 0.39 -3.22 0.73; H 2.15 1.42 2.14; N 1.32 1.93 2.41; N -1.20 -2.47 -1.97"}, "highest_top": {"distance_from_the_lowest_site_Å": 3.7, "film's_bonds_changed_since_then": {"made": {"Si–N": 1}}, "neighbours_Å": "H 1.82, H 1.86, N 2.24", "cell's_moment_μB": 1.0, "film's_strain_energy_eV": -0.22, "atoms_within_3.6_Å_of_the_guest_xyz": "H 1.09 -0.22 1.45; H 0.48 -0.22 -1.79; N -1.88 0.29 1.19; H -0.24 -1.84 -1.62; H 2.37 -0.69 -0.22; C 0.10 0.49 -2.54; H -2.24 -0.66 1.14; H 0.05 1.51 -2.13; Si 1.03 0.91 2.46; H -0.18 -2.54 1.44; Si -2.71 1.34 0.02; N -2.64 0.53 -1.55; N 0.83 2.52 1.83; C 0.54 -2.55 -1.91; C 2.82 -1.67 -0.42; Si -1.70 0.28 -3.09; Si -1.91 0.74 2.90; C -1.93 2.98 -0.17; C 0.48 -3.36 1.14"}, "hops": [{"top_eV": 0.29, "top_is": "a site with next to no barrier beside it", "neighbours_at_the_top_Å": "N 2.12, C 2.31, Si 2.66", "next_site_eV": 0.08, "neighbours_there_Å": "N 2.07, N 2.20", "guest_moves_Å": 0.1, "film's_largest_move_Å": 1.7, "lesser_sites_passed": 1}, {"top_eV": 1.93, "neighbours_at_the_top_Å": "H 1.82, H 1.86, N 2.24", "next_site_eV": 0.66, "neighbours_there_Å": "H 2.34, N 2.42, N 2.49, N 2.50", "guest_moves_Å": 10.4, "film's_largest_move_Å": 1.0, "lesser_sites_passed": 4}], "film's_bonds_changed_at_the_end": {"made": {"Si–N": 2}}, "lasting_change_in_the_film_eV": 0.0}}, "cell 2": {"search": "18 paths that a learned potential proposed, 182 pulls and 2 bands met 70 sites and 43 converged saddles, in 8,697 force calls, of which the last 3,702 gained little or nothing.", "barrier_eV": {"r²SCAN": 2.39, "r²SCAN+rVV10": 2.38, "PBEsol": 2.43, "HSE06": 2.33, "DD-PBE0": 2.33}, "r²SCAN": {"lowest_site": {"film's_bonds_changed": {"broken": {"Si–N": 1, "Si–C": 1}}, "neighbours_Å": "H 1.81, C 2.28, Si 2.43, Si 2.52", "guest's_Bader_charge_e": 0.15, "cell's_moment_μB": 1.0, "guest's_Hirshfeld_moment_μB": 0.2, "highest_filled_level": {"over_the_film's_valence_edge_eV": 0.75, "share_on_the_guest": 0.17}, "lowest_empty_level": {"over_the_film's_valence_edge_eV": 1.45, "share_on_the_guest": 0.17}, "film's_strain_energy_eV": 0.97, "atoms_within_3.6_Å_of_the_guest_xyz": "H -1.08 0.86 -1.18; C 1.71 -1.22 0.89; Si -1.30 -1.44 1.47; Si 2.31 -0.69 -0.72; H 0.16 0.36 2.50; H -2.08 1.30 0.85; Si -0.94 0.43 -2.65; H 1.36 2.13 1.73; H -0.36 2.18 2.16; N 0.76 0.59 -2.99; N 0.02 -3.14 -0.55; Si 0.87 -2.91 0.97; H -3.14 0.68 -0.42; N -0.85 -1.28 -2.93; N 2.02 -1.86 -1.90; C -3.00 1.47 0.29; N 0.88 0.38 3.22; Si 2.13 -0.62 2.62; H 1.45 3.09 -0.94; C 3.36 0.78 -0.89; N -2.57 -2.41 0.65"}, "highest_top": {"distance_from_the_lowest_site_Å": 10.0, "film's_bonds_changed_since_then": {"broken": {"Si–C": 1}, "made": {"Si–N": 1}}, "neighbours_Å": "H 1.96, C 2.32, N 2.54, N 2.74", "guest's_Bader_charge_e": 0.48, "cell's_moment_μB": 1.0, "film's_strain_energy_eV": 3.19, "atoms_within_3.6_Å_of_the_guest_xyz": "H 1.89 0.12 0.53; C -2.06 -0.35 -1.00; N 0.22 -1.46 -2.06; H -0.35 2.57 -0.37; N -1.62 0.89 2.02; Si 2.27 -1.33 0.91; N -0.59 2.41 -1.35; N 0.96 -1.96 1.90; Si -2.13 1.45 -1.42; Si -2.40 -0.69 1.70; Si -1.54 -1.62 -2.25; H -3.08 -0.51 -0.64; N -1.79 -2.27 1.55; Si 0.96 -2.86 -1.31; N 2.34 -2.46 -0.34; Si -0.32 -3.11 1.39; H 1.94 2.12 -2.13"}, "hops": [{"top_eV": 1.31, "neighbours_at_the_top_Å": "H 1.92, H 2.09, N 2.17", "next_site_eV": 1.01, "neighbours_there_Å": "H 1.94, N 2.20, Si 3.03", "guest_moves_Å": 5.0, "film's_largest_move_Å": 0.3, "lesser_sites_passed": 1}, {"top_eV": 1.5, "neighbours_at_the_top_Å": "H 1.91, H 2.22", "next_site_eV": 0.7, "neighbours_there_Å": "H 1.87, N 2.28, N 2.38", "guest_moves_Å": 3.5, "film's_largest_move_Å": 1.5, "lesser_sites_passed": 1}, {"top_eV": 1.23, "neighbours_at_the_top_Å": "H 1.80, N 2.23", "next_site_eV": 0.75, "neighbours_there_Å": "H 1.90, N 2.30, N 2.32", "guest_moves_Å": 3.1, "film's_largest_move_Å": 1.9, "lesser_sites_passed": 2}, {"top_eV": 2.39, "neighbours_at_the_top_Å": "H 1.96, C 2.32, N 2.54, N 2.74", "next_site_eV": 2.02, "neighbours_there_Å": "H 2.02, C 2.29, N 2.62, N 2.66", "guest_moves_Å": 1.4, "film's_largest_move_Å": 1.5}], "film's_bonds_changed_at_the_end": {"broken": {"Si–C": 1, "Si–N": 1}, "made": {"Si–N": 2}}, "lasting_change_in_the_film_eV": 1.93}}}, "doubts": ["Some of these results are doubtful; see the notes after them."], "notes_on_the_results": {"doubts": ["At the lowest site in cell 1, in r²SCAN, r²SCAN+rVV10, PBEsol, HSE06 and DD-PBE0, much of the spin lies in the film, away from the guest.", "At the highest top in cell 1, in PBEsol, an electron lies in the film, away from the guest.", "At the highest top in cell 1, in r²SCAN, r²SCAN+rVV10, HSE06 and DD-PBE0, much of the spin lies in the film, away from the guest.", "At the lowest site in cell 1, the guest binds to or undoes a flaw of the cell's own (C with 5 bonds, N with 2 bonds), which may hold some of the charge, and may be rarer in a real film.", "At the highest top in cell 2, in r²SCAN, r²SCAN+rVV10, PBEsol, HSE06 and DD-PBE0, much of the spin lies in the film, away from the guest.", "At the lowest site in cell 2, the guest binds to or undoes a flaw of the cell's own (N with 4 bonds), which may hold some of the charge, and may be rarer in a real film.", "In cell 2 the guest leaves the film damaged, so a lower way probably exists, which may be a collective one."]}, "run_times": ["further relaxations at one charge, in r²SCAN at the searches' cutoff, in our DFT code, 2 runs (133 atoms): 83 to 100 s each on one H100.", "a stretch of the search for hops, in r²SCAN at the searches' cutoff, in our DFT code, 3 runs (133 atoms): 517 to 1,311 s each on one H100.", "single points in r²SCAN, with the search for lower states, in our DFT code, 7 runs (132 to 133 atoms): 45 to 697 s each on 8 vCPUs (AMD EPYC 9755).", "single points in r²SCAN, then r²SCAN+rVV10, then PBEsol, with the search for lower states, in our DFT code, 4 runs (133 atoms): 201 to 335 s each on 8 vCPUs (AMD EPYC 9755).", "single points in HSE06, then DD-PBE0, with the search for lower states, in our DFT code, 4 runs (133 atoms): 21 to 56 s each on one H100.", "relaxations of the film with the guest taken out, in r²SCAN at the searches' cutoff, in our DFT code, 2 runs (132 atoms): 255 to 318 s each on 4 vCPUs (AMD EPYC 9755).", "searches for saddles and their ends with a learned potential, and not DFT, 2 runs (133 atoms): 181 to 222 s each on one shared H100.", "saddles from proposed paths, in r²SCAN at the searches' cutoff, in our DFT code (133 atoms): 431 s on one H100."]}